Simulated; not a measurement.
{"formula": "Tb2RuB6", "space_group": "Pbam", "property": "surface energy and work function", "of": {"face": "(0 1 0)", "terminations": ["B, with TbB at 0.18 Å beneath it as cut", "B, with B at 0.72 Å beneath it as cut"]}, "method": {"name": "r²SCAN on a slab", "program": "our DFT code", "known_error": "In our r²SCAN tests, work functions were 0.2 eV too low on average and up to 0.7 (37 faces of 16 crystals), and five elements' mean surface energies within 21% of measurement; compounds' are untested."}, "notes": ["The surface stress is rough: in our test on one face of a metal, it went from 0.8 to 1.9 N/m with the mesh and the thickness.", "The cut breaks 41.5 Tb–B (2.64 to 2.79 Å), 8.9 B–B (1.79 to 1.85 Å), 8.9 Tb–Tb (3.11 to 3.47 Å) and 5.9 Tb–Ru (3.07 Å) bonds per nm², for the two new faces together.", "The slab's two sides differ, so its energy and stress are their means, and any pair of numbers is in the order of the terminations.", "The slab is bare and stoichiometric. A learned potential (PET-OMat) chose its cut and starting positions, from which r²SCAN relaxed it, with its middle held. A reconstruction may have been missed, and no other thickness was tried.", "The remaining notes are on the crystal's structure and ground state.", "Tb is calculated as trivalent, with its 4f electrons held in the core, so their moment and levels are left out. Its PAW file is pslibrary's, regenerated with an added f projector that was set by agreement with VASP."], "structure": {"cell": {"a": 9.169, "b": 11.527, "c": 3.676}, "sites": [["Tb", "4g", 0.056, 0.1272, 0], ["Tb", "4g", 0.1766, 0.4138, 0], ["Ru", "4g", 0.1379, 0.6786, 0], ["B", "4h", 0.0152, 0.2871, 0.5], ["B", "4h", 0.054, 0.5677, 0.5], ["B", "4h", 0.1129, 0.9687, 0.5], ["B", "4h", 0.1327, 0.814, 0.5], ["B", "4h", 0.2099, 0.2328, 0.5], ["B", "4h", 0.2468, 0.5802, 0.5]], "relaxed_in": "r²SCAN", "starting_structure": "a calculated one from the Materials Project", "slab": {"atoms": 36, "thickness_A": 11.5, "surface_cell": {"a": 3.68, "b": 9.17, "gamma": 90.0}}}, "values": {"mean_surface_energy_J_per_m2": 2.78, "work_function_eV": [3.6, 4.57], "mean_tensile_surface_stress_averaged_over_directions_N_per_m": 1.8, "outer_atoms_move_out_from_slab_middle_A": [{"B": -0.13}, {"B": -0.35}]}, "ground_state": {"method": "r²SCAN", "program": "our DFT code", "energy_above_hull_meV_per_atom": 0, "magnetic_order_without_4f_moments": "none"}, "notes_on_the_results": {"notes": ["Relaxing forms new B–B bonds of 1.58 Å in place of severed ones."]}, "run_times": {"this_property": ["The learned potential PET-OMat, first guess at the structure, which DFT may not use (36 atoms): 9 s on 4 vCPUs (Intel Xeon).", "The learned potential PET-OMat, screening and relaxations of candidate slabs, 4 runs: from 47 s (at most 112 atoms, 1 face) to 8.4 min (at most 200 atoms, 7 faces) on 16 vCPUs, summing to 15 min.", "Our DFT code, r²SCAN relaxation in a fixed cell, 3 runs (cell with vacuum): from 58 s (36 atoms, 40 k-points, 7 steps) to 5.4 min (180 atoms, 8 k-points, 9 steps) on 16 vCPUs, summing to 11 min.", "Our DFT code, r²SCAN single point, 6 runs: from 27 s (36 atoms, 90 k-points, cell with vacuum) to 2.0 min (180 atoms, 18 k-points, cell with vacuum) on 16 vCPUs, summing to 9.3 min.", "Together these used 9.5 vCPU-hours.", "These runs were for 3 cuts of its faces together."]}}